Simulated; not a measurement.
{"material": "amorphous Ti₉₀Bi₁₀ oxide", "nominal_atomic_percent": {"Bi": 3.39, "O": 66.1, "Ti": 30.51}, "how_its_cells_were_made": "The learned potential PET-MAD-S 1.6 cooled 6 melts of about 100 atoms (starting temperature 2700 to 3500 K) at 60 to 77 K/ps, with its pressure corrected to DFT's, to 45% of their starting temperature, and then to 300 K in a few ps. VASP, in r²SCAN+rVV10 without spin, then relaxed each glass's atoms and volume at 0 K. Springs kept the hot anions from pairing. So fast a quench leaves more disorder than a real glass has, and the composition may really crystallise or unmix.", "cells": 6, "density": {"method": "The volume that VASP's r²SCAN+rVV10 gave after the learned potential's quench.", "known_error": "It was 4% from the measured density (root mean square) in 45 oxide glasses and dense films.", "g_per_cm3": 4.56}, "thermal_conductivity": {"method": "Calculated by the harmonic theory of Allen and Feldman, in r²SCAN+rVV10 without spin, by our plane-wave PAW DFT code. That relaxed each cell's atoms again at its volume, to 0.003 eV/Å, and found its force constants by perturbation theory, at 500 eV and Γ. They were interpolated to 4×4×4 wavevectors, with the long-ranged forces of the Born charges. A mode's diffusivity sums its couplings to the others by the heat flux, and we gave that sum's delta function a Gaussian's standard deviation of 1.2 meV, which is four spacings of the lower half of the modes. The modes have Bose–Einstein statistics, and the structure is frozen at every temperature. Anharmonicity, the long free paths of sound waves, any electrons' heat and a film's interfaces are left out.", "known_error": "It usually reads low, and it failed its check on films. For about 55 bulk oxide glasses at room temperature, it gave a median 0.8 of the measured value, and 0.65 to 1.1 for eight in ten. About a quarter of those were measured as diffusivities, which we multiplied by our own heat capacities. For 19 oxide and nitride films the median was 0.8 too, but that range was 0.5 to 1.6, and it predicted the changes between one laboratory's films no better than assuming none. In–Zn and In–Ga–Zn oxides read 0.45 to 0.75, and no oxide of Hf or Zr could be checked. Other temperatures are nearly unchecked, and the cold values can be much lower still, as Si₃N₄'s was at 100 K.", "numerical_tests": "In tests on three to fourteen oxide cells each, other k-points, a higher cutoff or HSE06 moved the value at 300 K by under 2%. Twice the atoms moved Al₂O₃'s by 2%, and SiO₂'s by −1 ± 8%. VASP's force constants, with our own sum, agreed within 3% in two cells.", "cautions": ["Some of these results are doubtful; see the notes after them."], "at_300_k_w_per_m_k": 1.1, "its_standard_error_over_the_cells": 0.02, "by_cell_at_300_k_w_per_m_k": {"1": 1.09, "2": 1.14, "3": 1.02, "4": 1.09, "5": 1.13, "6": 1.15}, "thermal_diffusivity_at_300_k_mm2_per_s": 0.424, "by_temperature_w_per_m_k": {"100 K": 0.48, "150 K": 0.717, "200 K": 0.891, "250 K": 1.01, "300 K": 1.1, "400 K": 1.21, "500 K": 1.28, "600 K": 1.31}, "notes_on_the_results": {"cautions": ["In cell 5, some interpolated modes away from Γ are imaginary, and are left out."]}}, "minimum_thermal_conductivity": {"method": "Cahill and Pohl's formula, for comparison, with the speeds of sound from Voigt's averages of VASP's r²SCAN+rVV10 elastic constants. For those a learned potential proposed how the ions follow a strain.", "known_error": "For about 75 oxides and nitrides, the value at 300 K was a median 1.0 times the measured one, and 0.7 to 1.6 for eight in ten. Such cells' Young's moduli average about a fifth under the measured ones, so the speeds are probably a tenth low.", "longitudinal_and_transverse_speeds_km_per_s": [5.84, 3.03], "at_300_k_w_per_m_k": 1.1, "at_high_temperature_w_per_m_k": 1.3}, "thermodynamics": {"method": "Our harmonic sums over the same r²SCAN+rVV10 modes of our DFT code, at constant volume.", "known_error": "They weren't checked against measurements. They leave out anharmonicity, expansion, the glass transition and the configurational entropy.", "heat_capacity_j_per_g_k": {"100 K": 0.213, "150 K": 0.339, "200 K": 0.44, "250 K": 0.516, "300 K": 0.572, "400 K": 0.644, "500 K": 0.686, "600 K": 0.711}, "vibrational_entropy_at_300_k_j_per_k_and_mole_of_atoms": 18.1, "zero_point_energy_mev_per_atom": 72.5}, "vibrations": {"method": "Our sums over the same harmonic r²SCAN+rVV10 modes and Allen–Feldman diffusivities of our DFT code, with the cells pooled. A participation ratio is 1 where all atoms share a mode's energy equally.", "known_error": "They weren't checked against measurements. In four cells of various glasses, VASP's wavenumbers agreed within about 5 cm⁻¹ (root mean square). So small a cell describes the lowest band poorly, and overstates a localised mode's participation ratio.", "columns": ["per cent of the modes", "their mean diffusivity in mm²/s", "per cent of the conductivity at 300 K", "their mean participation ratio at Γ", "per cent of the infrared intensity at Γ, by the Born charges of every cell"], "by_wavenumber_per_cm": {"0 to 50": [1.5, 0.822, 3.9, 0.07, 0.1], "50 to 100": [5.2, 0.499, 8.2, 0.18, 1.0], "100 to 150": [6.9, 0.529, 11.3, 0.43, 1.7], "150 to 200": [8.5, 0.502, 12.9, 0.46, 3.5], "200 to 250": [8.9, 0.474, 12.3, 0.47, 6.6], "250 to 300": [8.9, 0.437, 10.8, 0.48, 8.2], "300 to 350": [8.3, 0.417, 9.1, 0.47, 9.3], "350 to 400": [7.6, 0.391, 7.4, 0.46, 11.4], "400 to 450": [7.5, 0.356, 6.1, 0.43, 10.6], "450 to 500": [7.0, 0.323, 4.8, 0.4, 11.6], "500 to 550": [6.2, 0.317, 3.8, 0.4, 10.2], "550 to 600": [5.4, 0.308, 2.9, 0.38, 8.8], "600 to 650": [4.8, 0.293, 2.3, 0.33, 6.2], "650 to 700": [3.0, 0.235, 1.0, 0.29, 3.4], "700 to 750": [2.6, 0.294, 1.0, 0.3, 2.1], "750 to 800": [2.7, 0.321, 1.0, 0.29, 1.9], "800 to 850": [2.7, 0.294, 0.8, 0.22, 1.7], "850 to 900": [1.7, 0.261, 0.4, 0.14, 1.0], "900 to 950": [0.6, 0.213, 0.1, 0.07, 0.6]}}, "dielectric_response": {"method": "Perturbation theory in r²SCAN+rVV10 by our DFT code, on a shifted 2×2×2 mesh, with the ions' part from the harmonic modes at Γ. One soft mode can dominate that part in a cell, so these are medians over every cell.", "known_error": "These weren't themselves checked against measurements. In 356 oxide cells both constants were a median 2% above those of a method in VASP, whose static constant erred by about 25% against measured oxides. That one was 1.6 to 1.8 times too high for five of nine films with much La or Zr, and only 0.4 to 0.6 of the four highest measured constants, those of Nb₂O₅, SrTa₂O₆, LaLuO₃ and a bismuth borate.", "electronic_dielectric_constant": 5.7, "static_dielectric_constant": 33.0, "mean_born_charges_e": {"Bi": 4.81, "O": -2.69, "Ti": 5.31}}, "run_times": ["r²SCAN+rVV10 relaxation, perturbation theory with a field and Allen–Feldman sums in our DFT code, 6 runs (98 to 103 atoms): 503 to 663 s each on 16 vCPUs (AMD EPYC)."]}